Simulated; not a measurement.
{"formula": "PrNiIn4", "space_group": "Cmcm", "property": "plasma frequency and Fermi velocity", "method": {"name": "r²SCAN", "program": "Our DFT code and BoltzTraP2 26.3.1", "known_error": "In our tests on 28 metals, its plasma frequencies missed the measured ones by 13% in the median and were mostly too high, most of all in the magnets Fe and FeSn, at 1.7 and 2.6 times the measured."}, "notes": ["BoltzTraP2 interpolated the bands from 914 irreducible k-points. The sums over the Fermi surface are at 300 K, without spin–orbit coupling. The plasma frequency is Drude's, unscreened. All electrons are taken to have one mean free path λ, which isn't calculated. Correlations that make electrons heavier are left out.", "The remaining notes are on the crystal's structure and ground state.", "Pr is calculated as trivalent, with its 4f electrons held in the core, so their moment and levels are left out. Its PAW file is pslibrary's, regenerated with an added f projector that was set by agreement with VASP."], "values": {"plasma_frequency_eV": 4.08, "rms_fermi_velocity_1e5_m_per_s": 6.22, "resistivity_times_mean_free_path_1e-16_ohm_m2": 20.1, "lowest_plasma_frequency_eV": 3.1, "highest_plasma_frequency_eV": 4.74, "resistivity_times_mean_free_path_along_best_axis_1e-16_ohm_m2": 15.6, "resistivity_times_mean_free_path_along_worst_axis_1e-16_ohm_m2": 31.5}, "structure": {"cell": {"a": 4.457, "b": 16.854, "c": 7.22}, "sites": [["Pr", "4c", 0, 0.3835, 0.25], ["Ni", "4c", 0, 0.7259, 0.25], ["In", "4a", 0, 0, 0], ["In", "4c", 0, 0.5761, 0.25], ["In", "8f", 0, 0.1895, 0.0484]], "relaxed_in": "r²SCAN", "starting_structure": "a calculated one from the Materials Project"}, "ground_state": {"method": "r²SCAN", "program": "our DFT code", "energy_above_hull_meV_per_atom": 0, "magnetic_order_without_4f_moments": "none"}, "notes_on_the_results": {"notes": ["The plasma frequency is 4.74 eV along a, 4.23 along c and 3.10 along b, with a root mean square of 4.08. On their own k-mesh, these sums have 0.37 states per eV and atom at the Fermi level.", "The resistivity times λ is 15.6 × 10⁻¹⁶ Ω m² along a, 18.7 along c and 31.5 along b, with a harmonic mean of 20.1."]}, "run_times": {"this_property": ["Our DFT code, r²SCAN single point with band energies, 7 runs (12 atoms, 162 k-points): from 13 s (bands at 80 k-points) to 50 s (bands at 914 k-points) on 16 vCPUs (AMD EPYC), summing to 3.0 min.", "BoltzTraP2, band interpolation and Boltzmann transport, 4 runs (12 atoms, 7 bands): from 7 s (80 irreducible k-points) to 18 s (914 irreducible k-points) on 4 vCPUs (Intel Xeon), summing to 44 s.", "Together these used 51 vCPU-minutes."]}}